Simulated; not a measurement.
{"formula": "Sr3AlTi2O9", "space_group": "P-3m1", "property": "orbital make-up of the electronic states", "method": {"name": "r²SCAN, with Löwdin's projections of the states", "program": "our DFT code", "known_error": "In our tests on 61 crystals, our DFT code and VASP agreed within 0.05 eV on a centre and 1 point on a share nine times in ten, but another choice of orbitals often changes a share by 10 to 60% of itself, and typically moves a centre by 0.1 eV, or by 0.3 for an early metal's d and 0.7 for a metal's p."}, "notes": ["Our DFT code projects the states on free atoms' orbitals, made orthogonal by Löwdin's method, and our own script averages over energy, so counts and shares are approximate.", "A shell's centre is the mean energy of the middle 80% of its filled states, over all its element's atoms, and its marks are the means around their 10% and 90% points. Its count includes its share of the bonds, so a formally empty shell has one too.", "What a shell has below the lowest energy that is counted, as in the 2s bands of N, O and F, is left out, so its count can be short.", "Energies are from the Fermi level, and states are counted down to −12 eV. A shell may have gaps between its marks, so its centre is a mean and needn't be a level. Weight in a distant band can pull a mark far out, and the centre too.", "Densities of states are of both spins, and are converged to about 5%, except beside narrow peaks and in dips. Those at the Fermi level are averaged over about 0.1 eV, so beside a steep edge they take in its tail.", "The rest of the states lies in shells that aren't named, such as most elements' outer s, or in no orbital, as between the atoms. Most metals' empty p shells aren't projected on, so their neighbours' counts and shares take in part of that weight.", "The empty d shell of Sr is projected on for the shares, and not for the counts.", "The d shell of Sr is wide enough to take in part of the neighbours' states, so its weight at the Fermi level can be too high.", "The remaining notes are on the crystal's structure and ground state.", "r²SCAN can give a metal moments that are too large, or that the real one lacks, and can choose the wrong order."], "caution": "The crystal's structure or ground state is in some doubt; see the notes after the results.", "structure": {"cell": {"a": 5.474, "c": 6.707}, "sites": [["Sr", "1a", 0, 0, 0], ["Sr", "2d", "1/3", "2/3", 0.3319], ["Al", "1b", 0, 0, 0.5], ["Ti", "2d", "1/3", "2/3", 0.8232], ["O", "3e", 0.5, 0, 0], ["O", "6i", 0.1644, 0.8356, 0.6635]], "relaxed_in": "r²SCAN", "starting_structure": "a calculated one from the Alexandria database"}, "values": {"filled_shells": {"Al 3p": {"electrons_per_atom": 0.6, "centre_eV": -3.79, "lower_mark_eV": -4.4, "upper_mark_eV": -1.9}, "Ti 3d": {"electrons_per_atom": 2.0, "centre_eV": -3.18, "lower_mark_eV": -4.3, "upper_mark_eV": -1.6}, "O 2p": {"electrons_per_atom": 5.1, "centre_eV": -2.14, "lower_mark_eV": -4.1, "upper_mark_eV": -0.5}}, "states_at_the_fermi_level_per_eV_per_atom": 0.28, "mean_states_per_eV_per_atom_in_ranges_from_the_fermi_level": {"−1.5 to 0 eV": 0.81, "−0.3 to 0 eV": 0.48, "0 to 0.3 eV": 0.21, "0 to 1.5 eV": 0.045}, "shares_at_the_fermi_level_percent": {"O 2p": 97, "Sr 4d": 2, "the rest": 1}, "states_at_the_fermi_level_per_eV_per_atom_of_its_element": {"Sr 4d": 0.027, "Al 3p": 0.004, "Ti 3d": 0.005, "O 2p": 0.46}}, "ground_state": {"method": "r²SCAN", "program": "our DFT code", "energy_above_hull_meV_per_atom": 25, "magnetic_order": "ferromagnetic", "kind_of_order_is_decided_in_this_method": false}, "notes_on_the_results": {"notes": ["Within 1.5 eV of the Fermi level the density of states, per eV and atom and averaged over about 0.1 eV, is highest (1.11) at −0.70 eV. Within 1.5 eV of the Fermi level it is lowest (0.000) at the upper end of that range.", "The remaining notes are on the crystal's structure and ground state.", "The magnetic order is undecided, since the lowest states are too close to rank with confidence.", "The ground state's Fermi level lies about 0.4 eV below a gap of about 2.7 eV, with 1 hole between them for every 15 atoms. The crystal's carriers and moments are those of holes in its anions' p bands. A functional without exact exchange spreads such holes too far, and so can a hybrid on the same symmetric structure. A real crystal would probably trap them, on single anions or in bonds between two, and not be a magnetic metal."]}, "run_times": {"this_property": ["Our DFT code, r²SCAN single point with density of states, 2 runs (15 atoms, 384 k-points, 1,960-point k-mesh for the density of states, spin-polarised): 45 to 54 s each on 16 vCPUs (AMD EPYC).", "Of these, the runs added for the analysis of the shells (methods run: r²SCAN) used 12 vCPU-minutes.", "Of these, the runs added for the analysis of the Fermi level (methods run: r²SCAN) used 14 vCPU-minutes.", "A calculation may also rest on runs that weren't added for it."]}}